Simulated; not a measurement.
{"formula": "La4RhSn", "space_group": "C2/c", "property": "relaxed structure and formation energy", "method": {"name": "r²SCAN", "program": "dft", "known_error": "On alloys and other crystals with few anions or none in our tests, it missed measured formation enthalpies by 0.05 eV per atom and volumes by 1.5% on average. Its competing phases and elements may have used any of our builds. Put on one zero, their energies agreed within 0.13 meV per atom in nine of ten, but about one magnetic run in fifty ended in another state."}, "notes": ["The values with spin–orbit coupling rest on a further run, with no atom moved. All the others leave it out.", "The hull is built from a list of measured and predicted phases of these elements, in the same method. Most of those were relaxed by a learned potential and then loosely by DFT, which in a few left the potential's cell as it was.", "In our tests the cohesive energies of 22 transition metals missed by 0.4 eV per atom on average, and a compound carries its elements' errors in proportion.", "The states at the Fermi level are averaged over about 0.1 eV.", "A label such as La1 counts that element's sites, in the structure's order.", "The formation energy is relative to double hcp La, fcc Rh and grey Sn.", "Our list of phases has no other structure of this formula, so none was compared.", "r²SCAN puts grey tin, the reference for Sn, about 0.1 eV per atom too far below white tin, the metal (against the real difference in Mehl et al., arXiv:2010.07168). So a metal's formation energy can be about 0.1 eV too high for each Sn atom, as our fit to measured intermetallics also finds, with a wide scatter. That changes its energy above the hull only where elemental Sn is a competing phase."], "structure": {"cell": {"a": 16.003, "b": 6.004, "c": 8.237, "beta": 105.41}, "sites": [["La", "8f", 0.0785, 0.1451, 0.936], ["La", "8f", 0.1768, 0.3779, 0.6348], ["Rh", "4c", 0.25, 0.25, 0], ["Sn", "4e", 0, 0.356, 0.25]], "relaxed_in": "r²SCAN", "before_relaxation": {"source": "a calculated one from the Alexandria database", "space_group": "C2/c", "cell": {"a": 16.175, "b": 6.046, "c": 8.13, "beta": 106}, "sites": [["La", "8f", 0.0772, 0.1415, 0.9386], ["La", "8f", 0.1777, 0.3782, 0.6361], ["Rh", "4c", 0.25, 0.25, 0], ["Sn", "4e", 0, 0.3617, 0.25]]}}, "values": {"formation_energy_eV_per_atom": -0.606, "energy_above_hull_meV_per_atom": 94, "cohesive_energy_eV_per_atom": 4.68, "band_gap_eV": 0.0, "states_at_fermi_level_per_eV_per_atom": 0.79, "unenhanced_sommerfeld_coefficient_mJ_per_K2_per_mol_of_atoms": 1.87, "density_g_per_cm3": 6.77, "volume_Å3_per_atom": 31.79, "magnetic_order": "none", "formation_energy_with_spin_orbit_eV_per_atom": -0.606, "band_gap_with_spin_orbit_eV": 0.0, "states_at_fermi_level_with_spin_orbit_per_eV_per_atom": 0.8, "dimensions_of_bonding": 3, "is_polar": false, "nearest_neighbours_Å": {"La–Rh": 2.73, "La–Sn": 3.41}, "neighbours": {"La1": "1 Rh at 2.73 Å, 3 Sn (1 at 3.41, 1 at 3.45 and 1 at 3.46 Å) and 5 La at 3.41 to 3.69 Å", "La2": "2 Rh at 2.88 and 3.02 Å (119° apart), 6 La at 3.46 to 3.97 Å and 2 Sn at 3.59 and 3.65 Å", "Rh": "6 La (2 at 2.73, 2 at 2.88 and 2 at 3.02 Å) [octahedron, uneven bonds, angles 76 to 104°]", "Sn": "10 La at 3.41 to 3.65 Å"}, "lowest_mixture_of_other_formulas": [{"formula": "La5RhSn2", "space_group": "Pbam", "share_of_atoms": 0.667, "formation_energy_eV_per_atom": -0.812, "structure_is_from": "Alexandria"}, {"formula": "La7Rh3", "space_group": "P6_3mc", "share_of_atoms": 0.278, "formation_energy_eV_per_atom": -0.572, "structure_is_from": "the Materials Project"}, {"formula": "La", "share_of_atoms": 0.056}], "energy_above_that_mixture_meV_per_atom": 94}, "notes_on_the_results": {"notes": ["DFT reaches this structure both by itself and after a learned potential has taken the relaxation's first steps. No distortion of lower symmetry was looked for, except any that an order of spins or orbitals brings, so the crystal may be unstable against one.", "No lower state came from starting with parallel or opposed spins."]}, "run_times": {"relaxation_and_ground_state": ["The learned potential PET-MAD, first guess at the structure, which DFT may not use (12 atoms): 7 s on 4 vCPUs (AMD EPYC).", "r²SCAN single point, 3 runs (12 atoms): from 39 s (100 k-points, light settings) to 76 s (30 k-points, spin-polarised) on 4 vCPUs (Intel Xeon), summing to 3.0 min.", "r²SCAN single point, 10 runs (12 atoms): from 9 s (240 k-points) to 48 s (100 k-points, spin-polarised, light settings) on 16 vCPUs, summing to 5.2 min.", "r²SCAN relaxation, 2 runs (12 atoms): 11 s (96 k-points, 8 steps) and 19 s (48 k-points, 5 steps) on 16 vCPUs.", "r²SCAN single point with band energies (12 atoms, 135 k-points, bands at 196 k-points): 14 s on 16 vCPUs (AMD EPYC).", "r²SCAN single point with density of states (12 atoms, 50 k-points, 400-point k-mesh for the density of states): 22 s on 16 vCPUs (Intel Xeon).", "r²SCAN+SOC single point with density of states (12 atoms, 50 k-points, 400-point k-mesh for the density of states): 44 s on 16 vCPUs (AMD EPYC).", "Together these used 2.1 vCPU-hours."]}}